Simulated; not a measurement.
{"material": "Ni(111) on Ga₂O₃(010) (β-gallia structure)", "family": "metal films on oxides and halides", "design": {"metal": "Ni(111)", "substrate": "Ga2O3(010)"}, "interface": "Ni(111) on Ga₂O₃(010) (β-gallia structure)", "metal_structure": "fcc", "model": "A clean film on a clean face, at 0 K. It is strained to a common cell with at least six of its atoms to a layer, and never to a smaller one or a multiple of that, even where the two lattices match, so it usually meets the face at many different sites. The work of adhesion is the work to part them, or twice the metal's surface energy if that is less. The contact angle follows from it by the Young–Dupré equation.", "method": "r²SCAN+rVV10 with PAW at 450 eV, in the DFT code. The learned potential PET-MAD searched for the face's reconstruction and the film's placing, and DFT relaxed the lowest that it found, with the ceramic's lower half held and the film's outer layers rigid. There is no dipole correction. Each material's crystal and surface energy, and an insulator's band edges, were calculated once beforehand, and aren't among this design's timed runs.", "check_against_measurements": {"summary": "The work of adhesion was compared with published wetting, mostly read at second hand (Harding 1970, Ogino 1973, Li 1992, Gladkikh 2015, and others). Nearly all is of liquid drops, whose works were divided by 0.78, the median ratio of the liquids' measured tensions to the calculated surface energies. On 46 pairs, changes were 0.73 J/m² off, against 0.84 for predicting none, but changes of substrate alone were no better than predicting none, and Fe, Co and Ni on silica came out about 1 J/m² too low. So the least change is supported only for a change of metal. A single contact angle, fitted to all pairs, does better, at 0.60. Pairs that reacted in the laboratory were left out, though some are allowed here, such as Ti on MgO. The angle was not scored, and the height and the barrier are unchecked. Three pairs that were found later, on Y₂O₃ and BaTiO₃, were missed by 0.4 to 0.6 J/m², and leave those figures nearly as they are. Only 16 of the listed crystals were compared, so the rest are unchecked, as are films of Sb, Bi and compounds.", "properties": {"work of adhesion": {"bar": "missed, with an error in a change of 0.73 J/m² where at most 0.45 was allowed, and 73% of signs right where 80% were needed", "least_change_taken_as_resolved": "0.8 J/m²"}}, "failed": {"a work of adhesion's change between two substrates": "an error in a change of 0.68 J/m², against a bar of 0.45 and 0.60 for predicting no change"}}, "warnings": ["The pair was screened for reactions by a potential with no spin, which can miss this metal's."], "work_of_adhesion_J_per_m2": 2.13, "work_to_part_J_per_m2": 2.13, "work_to_part_before_sides_relax_J_per_m2": 3.23, "work_to_part_by_PET_MAD_J_per_m2": 1.8, "contact_angle_degrees": 98, "metal_surface_energy_J_per_m2": 2.47, "ceramic_surface_energy_mean_of_both_faces_J_per_m2": 2.01, "first_layer_above_highest_ceramic_atom_angstrom": 1.79, "first_layer_to_nearest_ceramic_atom": {"Ni–Ga": {"least_angstrom": 2.26, "mean_angstrom": 2.66}, "Ni–O": {"least_angstrom": 1.91, "mean_angstrom": 2.42}}, "area_angstrom2": 137.4, "film_principal_strains": [0.0347, -0.0547], "angle_as_laid_between_film_shortest_in_plane_bond_and_face_shortest_repeat_degrees": 10.1, "k_mesh": [2, 2, 1], "electron_barrier_with_HSE06_edges_eV": 1.28, "ceramic_HSE06_gap_on_its_mesh_eV": 4.26, "barrier_range_over_the_middle_atoms_eV": 0.72, "barrier_definition": "The bulk's HSE06 conduction edge, lined up on the electrostatic potential at the slab's middle atoms, less the slab's r²SCAN+rVV10 Fermi level. The range is the span of those atoms' line-ups. That span is between single sites of a thin, relaxed slab, and isn't the mean's error. In 101 test designs the innermost atoms alone moved the mean by at most about 0.25 eV.", "bulk_HSE06_and_r2SCAN_edges_seconds_on_16_CPUs": 66, "structure_relaxed_by_PET_MAD": {"cell_angstrom": [[-2.736, 11.261, 0.0], [-12.202, 0.0, 0.0], [0.0, 0.0, 26.707]], "elements": ["Ga", "Ga", "Ga", "Ga", "Ga", "Ga", "Ga", "Ga", "O", "O", "O", "O", "O", "O", "O", "O", "O", "O", "O", "O", "Ga", "Ga", "Ga", "Ga", "Ga", "Ga", "Ga", "Ga", "O", "O", "O", "O", "O", "O", "O", "O", "O", "O", "O", "O", "Ga", "Ga", "Ga", "Ga", "Ga", "Ga", "Ga", "Ga", "O", "O", "O", "O", "O", "O", "O", "O", "O", "O", "O", "O", "Ga", "Ga", "Ga", "Ga", "Ga", "Ga", "Ga", "Ga", "O", "O", "O", "O", "O", "O", "O", "O", "O", "O", "O", "O", "Ga", "Ga", "Ga", "Ga", "Ga", "Ga", "Ga", "Ga", "O", "O", "O", "O", "O", "O", "O", "O", "O", "O", "O", "O", "Ga", "Ga", "Ga", "Ga", "Ga", "Ga", "Ga", "Ga", "O", "O", "O", "O", "O", "O", "O", "O", "O", "O", "O", "O", "Ni", "Ni", "Ni", "Ni", "Ni", "Ni", "Ni", "Ni", "Ni", "Ni", "Ni", "Ni", "Ni", "Ni", "Ni", "Ni", "Ni", "Ni", "Ni", "Ni", "Ni", "Ni", "Ni", "Ni", "Ni", "Ni", "Ni", "Ni", "Ni", "Ni", "Ni", "Ni", "Ni", "Ni", "Ni", "Ni", "Ni", "Ni", "Ni", "Ni", "Ni", "Ni", "Ni", "Ni", "Ni", "Ni", "Ni", "Ni", "Ni", "Ni", "Ni", "Ni", "Ni", "Ni", "Ni", "Ni", "Ni", "Ni", "Ni", "Ni", "Ni", "Ni", "Ni", "Ni", "Ni", "Ni", "Ni", "Ni", "Ni", "Ni", "Ni", "Ni", "Ni", "Ni", "Ni", "Ni", "Ni", "Ni", "Ni", "Ni", "Ni", "Ni", "Ni", "Ni", "Ni", "Ni", "Ni", "Ni", "Ni", "Ni", "Ni", "Ni", "Ni", "Ni", "Ni", "Ni", "Ni", "Ni", "Ni", "Ni", "Ni", "Ni", "Ni", "Ni", "Ni", "Ni", "Ni", "Ni"], "positions_angstrom": [[-5.7, 4.509, 5.843], [-7.068, 10.14, 5.843], [-7.867, 1.117, 5.842], [-9.235, 6.748, 5.842], [-2.08, 0.945, 5.85], [-3.448, 6.575, 5.85], [-11.49, 4.684, 5.85], [-12.858, 10.314, 5.85], [-4.823, 3.044, 5.566], [-6.191, 8.674, 5.566], [-8.747, 2.581, 5.566], [-10.115, 8.211, 5.566], [-13.172, 4.216, 5.524], [-14.54, 9.847, 5.524], [-0.398, 1.412, 5.524], [-1.765, 7.042, 5.524], [-9.691, 5.052, 5.501], [-11.059, 10.683, 5.501], [-3.879, 0.574, 5.5], [-5.247, 6.205, 5.5], [-11.604, 1.645, 7.02], [-12.972, 7.275, 7.02], [-1.965, 3.984, 7.02], [-3.333, 9.615, 7.02], [-8.916, 3.665, 7.067], [-10.284, 9.295, 7.067], [-4.653, 1.963, 7.068], [-6.021, 7.594, 7.068], [-10.246, 0.399, 7.186], [-11.614, 6.03, 7.186], [-3.324, 5.229, 7.186], [-4.692, 10.86, 7.186], [-6.508, 1.296, 7.074], [-7.876, 6.926, 7.074], [-7.061, 4.332, 7.073], [-8.429, 9.963, 7.073], [-2.647, 2.23, 7.177], [-4.015, 7.861, 7.177], [-10.922, 3.399, 7.177], [-12.29, 9.029, 7.177], [-6.082, 4.481, 8.649], [-7.45, 10.111, 8.649], [-7.489, 1.15, 8.649], [-8.857, 6.78, 8.649], [-2.152, 0.874, 8.649], [-3.52, 6.505, 8.649], [-11.418, 4.756, 8.649], [-12.786, 10.386, 8.649], [-4.843, 3.133, 8.649], [-6.211, 8.763, 8.649], [-8.727, 2.498, 8.649], [-10.095, 8.128, 8.649], [-1.057, 4.171, 8.649], [-2.425, 9.801, 8.649], [-12.513, 1.46, 8.649], [-13.881, 7.09, 8.649], [-9.429, 5.008, 8.649], [-10.797, 10.639, 8.649], [-4.141, 0.622, 8.649], [-5.509, 6.252, 8.649], [-11.485, 1.673, 10.157], [-12.834, 7.313, 10.133], [-2.076, 3.947, 10.152], [-3.435, 9.603, 10.172], [-8.943, 3.698, 10.115], [-10.279, 9.332, 10.123], [-4.654, 1.94, 10.13], [-6.011, 7.567, 10.11], [-10.236, 0.325, 10.183], [-11.598, 5.966, 10.17], [-3.346, 5.272, 10.153], [-4.687, 10.949, 10.217], [-6.492, 1.345, 10.191], [-7.841, 6.968, 10.179], [-7.099, 4.288, 10.178], [-8.44, 9.923, 10.186], [-2.67, 2.184, 10.197], [-4.022, 7.824, 10.153], [-10.926, 3.449, 10.177], [-12.263, 9.079, 10.185], [-6.133, 4.478, 11.749], [-7.47, 10.096, 11.754], [-7.512, 1.164, 11.74], [-8.814, 6.763, 11.749], [-2.156, 0.873, 11.737], [-3.51, 6.467, 11.612], [-11.446, 4.837, 11.716], [-12.744, 10.426, 11.715], [-4.905, 3.13, 11.656], [-6.199, 8.788, 11.633], [-8.749, 2.5, 11.629], [-10.002, 8.135, 11.64], [-1.073, 4.223, 11.694], [-2.393, 9.848, 11.711], [-12.512, 1.447, 11.706], [-13.895, 7.06, 11.636], [-9.442, 5.026, 11.697], [-10.729, 10.633, 11.691], [-4.163, 0.597, 11.74], [-5.504, 6.224, 11.677], [-11.544, 1.648, 13.25], [-13.019, 7.328, 13.22], [-1.928, 3.961, 13.29], [-3.258, 9.587, 13.3], [-8.99, 3.701, 13.066], [-10.25, 9.292, 13.078], [-4.714, 1.935, 13.091], [-5.961, 7.57, 13.038], [-10.063, 0.488, 13.153], [-11.558, 6.19, 13.14], [-3.376, 5.227, 13.249], [-4.647, 10.896, 13.342], [-6.54, 1.357, 13.289], [-7.751, 6.959, 13.221], [-7.165, 4.218, 13.233], [-8.395, 9.839, 13.335], [-2.724, 2.226, 13.115], [-3.968, 7.821, 12.999], [-10.987, 3.489, 13.137], [-12.225, 9.051, 13.096], [-12.011, 11.691, 14.917], [-14.008, 12.893, 15.496], [-3.86, 14.197, 15.284], [-7.792, 11.704, 15.252], [-9.928, 12.879, 15.058], [-11.99, 14.149, 15.296], [-14.066, 15.305, 15.008], [-4.031, 16.649, 15.257], [-3.757, 11.732, 14.944], [-5.841, 13.049, 15.018], [-7.97, 14.194, 15.301], [-10.006, 15.443, 15.104], [-12.147, 16.603, 15.281], [-14.212, 17.764, 15.031], [-16.489, 19.085, 15.354], [-6.142, 15.607, 15.2], [-8.163, 16.829, 15.272], [-10.345, 18.001, 15.082], [-12.412, 19.223, 15.251], [-11.851, 9.166, 15.032], [-13.936, 10.396, 15.204], [-6.208, 17.988, 14.515], [-8.354, 19.237, 15.305], [-7.717, 9.265, 15.044], [-9.842, 10.45, 15.236], [-3.602, 9.035, 15.491], [-5.666, 10.433, 15.039], [-11.248, 10.466, 17.116], [-13.31, 11.668, 17.272], [-3.291, 12.974, 17.26], [-7.143, 10.461, 17.156], [-9.266, 11.734, 17.216], [-11.363, 12.901, 17.152], [-13.484, 14.257, 17.266], [-15.596, 15.472, 17.227], [-3.126, 10.542, 17.21], [-5.235, 11.766, 17.097], [-7.301, 12.98, 17.214], [-9.457, 14.228, 17.182], [-11.51, 15.466, 17.237], [-13.654, 16.713, 17.16], [-15.726, 17.945, 17.24], [-5.399, 14.287, 17.161], [-7.506, 15.524, 17.236], [-9.618, 16.784, 17.162], [-11.72, 17.99, 17.218], [-13.842, 19.243, 17.133], [-13.204, 9.222, 17.208], [-5.531, 16.781, 17.181], [-7.631, 18.018, 17.226], [-9.797, 19.27, 17.164], [-9.133, 9.24, 17.219], [-5.654, 19.181, 17.325], [-5.081, 9.256, 17.274], [-10.551, 9.28, 19.206], [-12.663, 10.531, 19.206], [-14.774, 11.782, 19.206], [-6.484, 9.28, 19.206], [-8.595, 10.531, 19.206], [-10.707, 11.782, 19.206], [-12.819, 13.034, 19.206], [-14.931, 14.285, 19.206], [-2.416, 9.28, 19.206], [-4.528, 10.531, 19.206], [-6.64, 11.782, 19.206], [-8.751, 13.034, 19.206], [-10.863, 14.285, 19.206], [-12.975, 15.536, 19.206], [-15.087, 16.787, 19.206], [-4.684, 13.034, 19.206], [-6.796, 14.285, 19.206], [-8.908, 15.536, 19.206], [-11.019, 16.787, 19.206], [-13.131, 18.038, 19.206], [-15.243, 19.29, 19.206], [-4.84, 15.536, 19.206], [-6.952, 16.787, 19.206], [-9.064, 18.038, 19.206], [-11.175, 19.29, 19.206], [-4.996, 18.038, 19.206], [-7.108, 19.29, 19.206], [-12.063, 11.782, 21.207], [-14.175, 13.034, 21.207], [-4.084, 14.285, 21.207], [-7.995, 11.782, 21.207], [-10.107, 13.034, 21.207], [-12.219, 14.285, 21.207], [-14.331, 15.536, 21.207], [-4.24, 16.787, 21.207], [-3.928, 11.782, 21.207], [-6.04, 13.034, 21.207], [-8.152, 14.285, 21.207], [-10.263, 15.536, 21.207], [-12.375, 16.787, 21.207], [-14.487, 18.038, 21.207], [-16.598, 19.29, 21.207], [-6.196, 15.536, 21.207], [-8.308, 16.787, 21.207], [-10.419, 18.038, 21.207], [-12.531, 19.29, 21.207], [-11.907, 9.28, 21.207], [-14.018, 10.531, 21.207], [-6.352, 18.038, 21.207], [-8.464, 19.29, 21.207], [-7.839, 9.28, 21.207], [-9.951, 10.531, 21.207], [-3.772, 9.28, 21.207], [-5.884, 10.531, 21.207]]}, "structure_relaxed_by_DFT": {"cell_angstrom": [[-2.736, 11.261, 0.0], [-12.202, 0.0, 0.0], [0.0, 0.0, 26.707]], "elements": ["Ga", "Ga", "Ga", "Ga", "Ga", "Ga", "Ga", "Ga", "O", "O", "O", "O", "O", "O", "O", "O", "O", "O", "O", "O", "Ga", "Ga", "Ga", "Ga", "Ga", "Ga", "Ga", "Ga", "O", "O", "O", "O", "O", "O", "O", "O", "O", "O", "O", "O", "Ga", "Ga", "Ga", "Ga", "Ga", "Ga", "Ga", "Ga", "O", "O", "O", "O", "O", "O", "O", "O", "O", "O", "O", "O", "Ga", "Ga", "Ga", "Ga", "Ga", "Ga", "Ga", "Ga", "O", "O", "O", "O", "O", "O", "O", "O", "O", "O", "O", "O", "Ga", "Ga", "Ga", "Ga", "Ga", "Ga", "Ga", "Ga", "O", "O", "O", "O", "O", "O", "O", "O", "O", "O", "O", "O", "Ga", "Ga", "Ga", "Ga", "Ga", "Ga", "Ga", "Ga", "O", "O", "O", "O", "O", "O", "O", "O", "O", "O", "O", "O", "Ni", "Ni", "Ni", "Ni", "Ni", "Ni", "Ni", "Ni", "Ni", "Ni", "Ni", "Ni", "Ni", "Ni", "Ni", "Ni", "Ni", "Ni", "Ni", "Ni", "Ni", "Ni", "Ni", "Ni", "Ni", "Ni", "Ni", "Ni", "Ni", "Ni", "Ni", "Ni", "Ni", "Ni", "Ni", "Ni", "Ni", "Ni", "Ni", "Ni", "Ni", "Ni", "Ni", "Ni", "Ni", "Ni", "Ni", "Ni", "Ni", "Ni", "Ni", "Ni", "Ni", "Ni", "Ni", "Ni", "Ni", "Ni", "Ni", "Ni", "Ni", "Ni", "Ni", "Ni", "Ni", "Ni", "Ni", "Ni", "Ni", "Ni", "Ni", "Ni", "Ni", "Ni", "Ni", "Ni", "Ni", "Ni", "Ni", "Ni", "Ni", "Ni", "Ni", "Ni", "Ni", "Ni", "Ni", "Ni", "Ni", "Ni", "Ni", "Ni", "Ni", "Ni", "Ni", "Ni", "Ni", "Ni", "Ni", "Ni", "Ni", "Ni", "Ni", "Ni", "Ni", "Ni", "Ni", "Ni"], "positions_angstrom": [[-5.7, 4.509, 5.843], [-7.068, 10.14, 5.843], [-7.867, 1.117, 5.842], [-9.235, 6.748, 5.842], [-2.08, 0.945, 5.85], [-3.448, 6.575, 5.85], [-11.49, 4.684, 5.85], [-12.858, 10.314, 5.85], [-4.823, 3.044, 5.566], [-6.191, 8.674, 5.566], [-8.747, 2.581, 5.566], [-10.115, 8.211, 5.566], [-13.172, 4.216, 5.524], [-14.54, 9.847, 5.524], [-0.398, 1.412, 5.524], [-1.765, 7.042, 5.524], [-9.691, 5.052, 5.501], [-11.059, 10.683, 5.501], [-3.879, 0.574, 5.5], [-5.247, 6.205, 5.5], [-11.604, 1.645, 7.02], [-12.972, 7.275, 7.02], [-1.965, 3.984, 7.02], [-3.333, 9.615, 7.02], [-8.916, 3.665, 7.067], [-10.284, 9.295, 7.067], [-4.653, 1.963, 7.068], [-6.021, 7.594, 7.068], [-10.246, 0.399, 7.186], [-11.614, 6.03, 7.186], [-3.324, 5.229, 7.186], [-4.692, 10.86, 7.186], [-6.508, 1.296, 7.074], [-7.876, 6.926, 7.074], [-7.061, 4.332, 7.073], [-8.429, 9.963, 7.073], [-2.647, 2.23, 7.177], [-4.015, 7.861, 7.177], [-10.922, 3.399, 7.177], [-12.29, 9.029, 7.177], [-6.082, 4.481, 8.649], [-7.45, 10.111, 8.649], [-7.489, 1.15, 8.649], [-8.857, 6.78, 8.649], [-2.152, 0.874, 8.649], [-3.52, 6.505, 8.649], [-11.418, 4.756, 8.649], [-12.786, 10.386, 8.649], [-4.843, 3.133, 8.649], [-6.211, 8.763, 8.649], [-8.727, 2.498, 8.649], [-10.095, 8.128, 8.649], [-1.057, 4.171, 8.649], [-2.425, 9.801, 8.649], [-12.513, 1.46, 8.649], [-13.881, 7.09, 8.649], [-9.429, 5.008, 8.649], [-10.797, 10.639, 8.649], [-4.141, 0.622, 8.649], [-5.509, 6.252, 8.649], [-11.484, 1.668, 10.158], [-12.841, 7.308, 10.141], [-2.08, 3.944, 10.153], [-3.454, 9.588, 10.154], [-8.95, 3.686, 10.128], [-10.29, 9.334, 10.122], [-4.641, 1.934, 10.13], [-6.011, 7.57, 10.124], [-10.246, 0.311, 10.187], [-11.6, 5.965, 10.151], [-3.343, 5.274, 10.136], [-4.69, 10.944, 10.192], [-6.483, 1.348, 10.173], [-7.838, 6.97, 10.16], [-7.108, 4.267, 10.156], [-8.454, 9.93, 10.177], [-2.663, 2.178, 10.164], [-4.032, 7.815, 10.133], [-10.925, 3.441, 10.143], [-12.268, 9.074, 10.156], [-6.139, 4.476, 11.724], [-7.506, 10.106, 11.768], [-7.474, 1.156, 11.735], [-8.814, 6.748, 11.729], [-2.161, 0.854, 11.729], [-3.53, 6.442, 11.627], [-11.428, 4.826, 11.695], [-12.772, 10.387, 11.713], [-4.894, 3.147, 11.623], [-6.233, 8.8, 11.632], [-8.761, 2.446, 11.628], [-9.987, 8.136, 11.607], [-1.052, 4.214, 11.664], [-2.412, 9.818, 11.666], [-12.518, 1.429, 11.678], [-13.914, 7.05, 11.618], [-9.419, 5.004, 11.652], [-10.758, 10.641, 11.687], [-4.172, 0.603, 11.701], [-5.537, 6.23, 11.643], [-11.595, 1.672, 13.239], [-13.018, 7.278, 13.199], [-1.926, 3.968, 13.256], [-3.314, 9.559, 13.236], [-8.978, 3.674, 13.054], [-10.284, 9.268, 13.05], [-4.677, 1.967, 13.064], [-5.992, 7.565, 13.035], [-10.268, 0.284, 13.287], [-11.535, 6.166, 13.086], [-3.359, 5.229, 13.183], [-4.644, 10.917, 13.3], [-6.492, 1.369, 13.262], [-7.8, 7.002, 13.21], [-7.171, 4.234, 13.19], [-8.441, 9.889, 13.361], [-2.696, 2.23, 13.051], [-4.011, 7.801, 12.981], [-10.957, 3.468, 13.054], [-12.236, 9.0, 13.02], [-11.925, 11.744, 15.008], [-13.988, 12.974, 15.475], [-3.843, 14.223, 15.297], [-7.774, 11.735, 15.214], [-9.913, 12.942, 15.059], [-11.981, 14.201, 15.324], [-14.07, 15.378, 14.956], [-4.004, 16.69, 15.242], [-3.734, 11.783, 14.965], [-5.852, 13.074, 15.022], [-7.95, 14.236, 15.308], [-10.006, 15.493, 15.1], [-12.136, 16.666, 15.289], [-14.203, 17.833, 15.028], [-16.443, 19.144, 15.341], [-6.062, 15.561, 15.23], [-8.085, 16.804, 15.277], [-10.253, 18.006, 15.098], [-12.361, 19.218, 15.245], [-11.785, 9.183, 15.027], [-13.871, 10.501, 14.991], [-6.126, 17.972, 14.56], [-8.254, 19.262, 15.311], [-7.631, 9.238, 15.065], [-9.765, 10.461, 15.185], [-3.513, 9.147, 15.465], [-5.63, 10.474, 15.039], [-11.164, 10.504, 17.106], [-13.247, 11.721, 17.251], [-3.221, 13.019, 17.269], [-7.09, 10.507, 17.156], [-9.216, 11.763, 17.209], [-11.309, 12.972, 17.176], [-13.432, 14.298, 17.267], [-15.545, 15.528, 17.219], [-3.036, 10.583, 17.201], [-5.157, 11.787, 17.113], [-7.246, 12.999, 17.181], [-9.389, 14.269, 17.186], [-11.461, 15.523, 17.241], [-13.59, 16.762, 17.167], [-15.681, 17.998, 17.232], [-5.323, 14.303, 17.19], [-7.434, 15.542, 17.25], [-9.54, 16.805, 17.174], [-11.645, 18.034, 17.222], [-13.768, 19.279, 17.134], [-13.152, 9.291, 17.169], [-5.476, 16.826, 17.174], [-7.569, 18.037, 17.229], [-9.7, 19.304, 17.174], [-9.059, 9.262, 17.214], [-5.606, 19.234, 17.308], [-5.0, 9.298, 17.254], [-10.469, 9.313, 19.216], [-12.581, 10.564, 19.216], [-14.692, 11.815, 19.216], [-6.402, 9.313, 19.216], [-8.513, 10.564, 19.216], [-10.625, 11.815, 19.216], [-12.737, 13.066, 19.216], [-14.848, 14.318, 19.216], [-2.334, 9.313, 19.216], [-4.446, 10.564, 19.216], [-6.558, 11.815, 19.216], [-8.669, 13.066, 19.216], [-10.781, 14.318, 19.216], [-12.893, 15.569, 19.216], [-15.004, 16.82, 19.216], [-4.602, 13.066, 19.216], [-6.714, 14.318, 19.216], [-8.825, 15.569, 19.216], [-10.937, 16.82, 19.216], [-13.049, 18.071, 19.216], [-15.16, 19.322, 19.216], [-4.758, 15.569, 19.216], [-6.87, 16.82, 19.216], [-8.981, 18.071, 19.216], [-11.093, 19.322, 19.216], [-4.914, 18.071, 19.216], [-7.026, 19.322, 19.216], [-11.981, 11.815, 21.217], [-14.092, 13.066, 21.217], [-4.002, 14.318, 21.217], [-7.913, 11.815, 21.217], [-10.025, 13.066, 21.217], [-12.137, 14.318, 21.217], [-14.248, 15.569, 21.217], [-4.158, 16.82, 21.217], [-3.846, 11.815, 21.217], [-5.958, 13.066, 21.217], [-8.069, 14.318, 21.217], [-10.181, 15.569, 21.217], [-12.293, 16.82, 21.217], [-14.405, 18.071, 21.217], [-16.516, 19.322, 21.217], [-6.114, 15.569, 21.217], [-8.225, 16.82, 21.217], [-10.337, 18.071, 21.217], [-12.449, 19.322, 21.217], [-11.825, 9.313, 21.217], [-13.936, 10.564, 21.217], [-6.27, 18.071, 21.217], [-8.382, 19.322, 21.217], [-7.757, 9.313, 21.217], [-9.869, 10.564, 21.217], [-3.69, 9.313, 21.217], [-5.802, 10.564, 21.217]]}, "run_times": ["search of a film's placings with PET-MAD (228 atoms): 353 s on 16 vCPUs (Intel Xeon).", "r²SCAN+rVV10 relaxation of a slab, 3 runs (108 to 228 atoms): 112 to 2,504 s each on 60 vCPUs (AMD EPYC).", "r²SCAN+rVV10 relaxation of a slab, 2 runs (120 atoms): 104 to 958 s each on 16 vCPUs (AMD EPYC).", "r²SCAN+rVV10 levels of a slab (228 atoms): 283 s on 60 vCPUs (AMD EPYC)."]}